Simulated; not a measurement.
{"formula": "Cs2CuF6", "space_group": "I4/mmm", "property": "surface energy and band edges", "of": {"face": "(1 1 2)", "termination": "2 F, with Cs2CuF2 at 1.28 Å beneath it as cut"}, "method": {"name": "r²SCAN on a slab, with HSE06 for the band edges that are marked so", "program": "dft", "known_error": "Magnets with a gap are untested, and on ten faces of other crystals ionisation energies were on average 0.8 eV too low in r²SCAN and 0.4 eV off in HSE06, and up to 1.7 and 1.1 too low."}, "notes": ["The slab was started in the crystal's magnetic order, and no other was tried at the face.", "The band edges are the crystal's own, and leave out the face's states in the gap.", "The moments are sizes, for each element's outermost atoms, however deep those lie. Each is within a sphere whose radius is about 0.4 of its atom's shortest bond, so a change in that bond at the face changes the value by that alone.", "The cut breaks 21.1 Cs–F (3.16 to 3.24 Å) bonds per nm², for the two new faces together.", "The slab's atoms weren't shaken in DFT, so any distortion that orders the orbitals at the face may have been missed. In our tests with a U on six faces whose ions have a choice of orbitals, shaking lowered two surface energies, by 12 and 23%.", "The slab is bare and stoichiometric. A learned potential (PET-OMat) chose its cut and starting positions, from which r²SCAN relaxed it, with its middle held. A reconstruction may have been missed.", "The remaining notes are on the crystal's structure and ground state.", "r²SCAN can choose the wrong magnetic order, or give one to a crystal that really has none."], "caution": "The crystal's structure or ground state is in some doubt; see the notes after the results.", "structure": {"cell": {"a": 6.425, "c": 8.615}, "sites": [["Cs", "4d", 0, 0.5, 0.25], ["Cu", "2a", 0, 0, 0], ["F", "4e", 0, 0, 0.2038], ["F", "8h", 0.2047, 0.2047, 0]], "relaxed_in": "r²SCAN", "starting_structure": "a measured one from the Crystallography Open Database", "slab": {"atoms": 54, "thickness_A": 18.8, "surface_cell": {"a": 6.26, "b": 9.09, "gamma": 90.0}}}, "values": {"surface_energy_J_per_m2": 0.18, "ionisation_energy_eV": 7.89, "electron_affinity_eV": 7.58, "ionisation_energy_hse06_eV": 9.33, "electron_affinity_hse06_eV": 7.35, "gap_at_face_eV": 0.07, "filled_surface_states_above_valence_top_eV": 0.24, "tensile_surface_stress_averaged_over_directions_N_per_m": 0.1, "outer_atoms_move_out_from_slab_middle_A": {"F": -0.11}, "moment_within_spheres_of_topmost_atoms_μB": {"Cu": 0.51}, "their_moment_within_spheres_in_the_crystal_μB": {"Cu": 0.52}}, "ground_state": {"method": "r²SCAN", "program": "dft", "energy_above_hull_meV_per_atom": 0, "magnetic_order": "ferromagnetic", "kind_of_order_is_decided_in_this_method": false}, "notes_on_the_results": {"notes": ["The remaining notes are on the crystal's structure and ground state.", "The crystal's relaxation began in space group Fm-3m with 9 atoms in the primitive cell, and didn't keep that symmetry.", "Learned potentials relaxed some other structures of this formula and put them higher, and DFT didn't calculate them, so one may still be lower.", "The magnetic order is undecided, since the lowest states are too close to rank with confidence.", "Without a U, the gap in r²SCAN of a compound with moments on an open d shell can be several times too narrow."]}, "run_times": {"this_property": ["The learned potential PET-OMat, first guess at the structure, which DFT may not use (9 atoms): 10 s on 4 vCPUs (AMD EPYC).", "The learned potential PET-OMat, screening and relaxations of candidate slabs, 3 runs (at most 96 atoms): from 51 s (1 face) to 3.6 min (13 faces) on 16 vCPUs (AMD EPYC), summing to 5.4 min.", "r²SCAN relaxation in a fixed cell, 7 runs (spin-polarised, cell with vacuum): from 29 s (36 atoms, 16 k-points, 2 steps) to 1.7 min (54 atoms, 30 k-points, 6 steps) on 16 vCPUs (AMD EPYC), summing to 7.5 min.", "r²SCAN single point, 10 runs (spin-polarised): from 14 s (27 atoms, 9 k-points, cell with vacuum) to 2.0 min (54 atoms, 63 k-points, cell with vacuum) on 16 vCPUs (AMD EPYC), summing to 8.0 min.", "r²SCAN single point, 2 runs (9 atoms, spin-polarised): 17 s (175 k-points) and 22 s (220 k-points) on 4 vCPUs (AMD EPYC).", "r²SCAN single point with band energies, 3 runs (spin-polarised, cell with vacuum): from 57 s (36 atoms, 25 k-points, bands at 13 k-points) to 2.8 min (54 atoms, 63 k-points, bands at 16 k-points) on 16 vCPUs (AMD EPYC), summing to 5.6 min.", "r²SCAN single point with band energies, 2 runs (9 atoms, bands at 1 k-point, spin-polarised): 7 s (75 k-points) and 9 s (5×5×5 k-mesh) on 4 vCPUs (AMD EPYC).", "HSE06 single point with band energies (9 atoms, 75 k-points, bands at 1 k-point, spin-polarised): 40 s on 16 vCPUs (AMD EPYC).", "HSE06 single point, 3 runs (spin-polarised, cell with vacuum): from 87 s (27 atoms, 9 k-points) to 4.7 min (36 atoms, 12 k-points) on 16 vCPUs (AMD EPYC), summing to 9.2 min.", "Together these used 9.8 vCPU-hours.", "These runs were for 3 cuts of its faces together."]}}